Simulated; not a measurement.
{"formula": "Cr2C", "space_group": "P-3m1", "property": "optical response and colour of a metal", "method": {"name": "r²SCAN", "program": "dft", "known_error": "In our tests on 21 metals, its reflectance near 633 nm missed the measured one by 4 percentage points in the median, but by 19 to 28 in copper, TiN and AuAl₂, and in an earlier test by 38 in VN."}, "notes": ["The spectrum is that of independent particles, without local fields or spin–orbit coupling. The free electrons' damping isn't calculated, but taken as 0.1 eV. The transitions between bands are smeared by 0.1 eV, and their lifetimes, which would smooth peaks and dips, are left out.", "A reflectance is a flat surface's at normal incidence, and the colour is that of its mirror reflection in daylight. They and ε are means over polarisations. The film is free-standing and has that mean ε, and the sunlight is AM1.5G. The sphere is far smaller than the wavelength, and a value for a range is a mean over photon energy.", "These are the figures of the magnetic order that is given, and can change much with that order. The plasma energy and colour can be far off if the moments are false. Its magnetic order, with its orbitals, has less symmetry than the structure, and so adds to any difference between polarisations. Domains, or warmth, would average that part out.", "The lowest plasmon is taken as the first energy at which ε₁ rises through zero with an ε₂ under 2, or under 5 if that zero is sharp. The strongest peak of energy loss can lie far higher. Over 8 eV ε₁ often grazes zero, so the plasmon can be many eV wide, and another zero could have counted. Its energy hasn't been tested against measurement.", "The remaining notes are on the crystal's structure and ground state.", "r²SCAN puts the magnetic metals Cr, Fe and Co too low in energy beside many of their compounds, so one that has been made can seem unstable, most of all where that element is among its competing phases.", "r²SCAN can give a metal moments that are too large, or that the real one lacks, and can choose the wrong order."], "caution": "The crystal's structure or ground state is in some doubt; see the notes after the results.", "structure": {"cell": {"a": 2.838, "c": 4.346}, "sites": [["Cr", "2d", "1/3", "2/3", 0.2531], ["C", "1a", 0, 0, 0]], "relaxed_in": "r²SCAN", "starting_structure": "a calculated one from the Materials Project"}, "values": {"unscreened_plasma_energy_of_free_electrons_eV": 3.9, "polarisation_of_plasmon_and_onset": "across c", "lowest_plasmon_eV": 12.33, "interband_onset_eV": null, "reflectance_percent": {"450 nm": 56, "550 nm": 61, "633 nm": 59, "650 nm": 58}, "permittivity_at_633_nm": {"ε1": 5.5, "ε2": 32}, "interband_ε2": {"0.5 eV": 65, "0.75 eV": 28, "1 eV": 26, "1.25 eV": 34, "1.5 eV": 35, "2 eV": 32, "3 eV": 18, "5 eV": 9.5}, "colour_CIELAB": {"L*": 82, "a*": -3, "b*": 3, "C*": 4}, "sunlight_absorbed_by_an_opaque_piece_percent": 41, "daylight_through_a_10_nm_film_percent": 14, "width_of_hyperbolic_range_eV": null, "absorption_of_a_small_sphere_in_water_um2_per_um3": {"400 to 700 nm": 11, "700 to 1350 nm": 3.8}, "mean_interband_ε2_from_800_to_2500_nm": 33}, "ground_state": {"method": "r²SCAN", "program": "dft", "energy_above_hull_meV_per_atom": 82, "magnetic_order": "antiferromagnetic"}, "notes_on_the_results": {"notes": ["The free electrons' plasma energy is 3.90 eV (4.1 across c and 3.5 along c). The plasmon is given for light polarised across c, where the crystal conducts best. That polarisation's ε₁ first rises through zero at 0.90 eV, but with an ε₂ of 23 that is too damped to count as a plasmon. The lowest zero that is sharp, or has little loss, is the plasmon at 12.33 eV.", "Up to 8 eV, the mean ε₂ of the transitions between bands has a local peak of 35 at 1.4 eV. For light polarised across c, the ε₂ of the transitions between bands is already over 1 at 0.3 eV, the lowest energy that is looked at, so no onset is given. A clear window, in which it stays under 1 just above the plasmon, is looked for only where the plasmon lies under 5 eV.", "At 633 nm, by axis, ε is 7.1 + 34i across c and 2.3 + 29i along c. Depending on the polarisation, the reflectance runs from 54 to 65%, a contrast of 11 points.", "The absorption of a small sphere of it in water has no strong, clear peak between 0.5 and 5 eV, but rises to 55 μm² per μm³ by 5 eV. The sphere's plasmon needs ε₁ near −3.5 and a small ε₂.", "From 4.67 eV to 6.20 eV, ε₁ is negative for one polarisation and positive for another, and that is the widest of several such stretches. But to count as hyperbolic it has to be larger in size than ε₂ in both, and no such range is 0.05 eV wide. Within that stretch it comes nearest at 5.56 eV, where ε is −0.25 + 8.7i across c and −0.80 + 8.5i along c.", "The order of its spins splits polarisations that the structure makes alike, so its contrast between polarisations and any hyperbolic range may owe something to that order, and aren't given as values.", "The remaining notes are on the crystal's structure and ground state.", "Another structure of this formula, one built by analogy with a form of V₂C, in space group Pbcn, lies 76 meV per atom below the crystal.", "In its magnetic order, a distortion strains the crystal by up to 2.1% and shifts atoms by up to 0.02 Å, which is averaged out in the structure that is given."]}, "run_times": {"this_property": ["r²SCAN single point with independent-particle optics (6 atoms, 1,344 k-points, 672-point k-mesh for the optics, 76 bands, k·p interpolation between the k-points, spin-polarised): 37 s on 16 vCPUs (AMD EPYC)."]}}